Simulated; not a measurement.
{"formula": "FeF3", "space_group": "R-3c", "property": "electric field gradients and quadrupole couplings", "method": {"name": "r²SCAN+U (U = 2.5 eV on Fe)", "program": "dft", "known_error": "In our tests on 74 crystals, none a known magnet or with a U, 83 quadrupole couplings lay typically 10% from the measured ones, but small ones can be far off, and in four salts with nearly degenerate d orbitals Fe's Mössbauer splittings were mostly 1.6 to 3 times too large."}, "notes": ["The gradients are for atoms at rest. Vzz is the tensor's principal value of largest size.", "The gradients are those of the magnetic state, whose order, uneven filling of the orbitals or slight distortion can give a site a gradient or an asymmetry that the structure's symmetry forbids. Where it makes a site's atoms differ, the largest is given.", "The remaining notes are on the crystal's structure and ground state.", "In our tests on five chlorides and bromides, the gap in r²SCAN with a U was up to 1.5 eV too narrow. We have tested no fluoride, whose gap may be several eV too narrow.", "r²SCAN+U can choose the wrong magnetic order, or give one to a crystal that really has none."], "values": {"sites": {"Fe": {"Vzz_1e21_V_per_m2": -0.31, "asymmetry": 0.0}, "F": {"Vzz_1e21_V_per_m2": 11.6, "asymmetry": 0.16, "Vzz_axis": "at 16° to its shortest bond (to Fe)"}}}, "structure": {"cell": {"a": 5.147, "c": 13.417}, "sites": [["Fe", "6b", 0, 0, 0], ["F", "18e", 0.3977, 0, 0.25]], "relaxed_in": "r²SCAN+U (U = 2.5 eV on Fe)", "starting_structure": "a measured one from the Crystallography Open Database"}, "ground_state": {"method": "r²SCAN+U", "program": "dft", "energy_above_hull_meV_per_atom": 0, "magnetic_order": "antiferromagnetic"}, "notes_on_the_results": {"notes": ["By Löwdin's projections, F's p orbital along the axis of Vzz holds 1.81 electrons, and the two across it 1.94 each on average. These counts move charge from anions to cations, so they compare only between sites with like neighbours, and to about 0.03 electron. So small an imbalance says little about the gradient."]}, "run_times": {"this_property": ["r²SCAN+U single point with electric field gradients (8 atoms, 7×7×7 k-mesh, spin-polarised): 24 s on 4 vCPUs (AMD EPYC).", "r²SCAN+U single point (8 atoms, 7×7×7 k-mesh, spin-polarised): 33 s on 4 vCPUs (Intel Xeon).", "Together these used 3.8 vCPU-minutes."]}}